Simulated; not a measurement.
{"material": "AlN with Mg on 25% of the cation sites and V on 12.5% of the cation sites, stress-free", "series": ["AlN with 12 Mg on cation sites and 6 X on cation sites, in a cell of 48 formula units, stress-free: the element X changes", "AlN with 2n Mg on cation sites and n V on cation sites, in a cell of 48 formula units, stress-free: the number n changes", "AlN with 12 X on cation sites and 6 V on cation sites, in a cell of 48 formula units, stress-free: the element X changes"], "method": "Plane-wave PAW DFT in our DFT code, with static nuclei, in a neutral periodic cell of 48 formula units, Al30Mg12V6N48. Structures were searched with the learned potential PET-MAD, which also proposed the steps, and relaxed on r²SCAN+rVV10's forces at the k-point (¼, ¼, ¼). Values in r²SCAN, PBEsol and LDA are each relaxed again in that functional, on its own lattice, and HSE06's are single points on the r²SCAN+rVV10 structures. Energies, gaps and charges are taken on four k-points that include Γ, after a search for lower electronic states, which also tries spin in the main method, and in the others if the gap is narrow. A gap is between the last filled and the first empty level there, a defect's included. The smooth cutoff is centred at 570 eV, or 510 eV in HSE06. The cell's size and c/a are free, and it keeps its hexagonal or cubic shape. The cations are in one fixed quasi-random arrangement. Coordinations are Hoppe's effective ones, with their weighted bond lengths. The layered structure is the wurtzite's own cell, relaxed with each column's mean buckling held at zero, so it needn't be a minimum. Rock salt and zinc blende have a quasi-random arrangement of their own. Two cells' levels are lined up by the mean electrostatic potential at their N atoms. There is no vibrational, surface or interface energy.", "known_errors": ["The checks against measurements give mean differences, for r²SCAN+rVV10 unless another method is named. Our marks were set beforehand. A value's is in brackets, and changes between compositions or stresses have to be within 50% of their size, with 80% going the right way.", "The lattice constant a, against AlScN and GaScN films: 0.8% off on 13 values (mark 1%); the changes are 31% off; 9 of 9 go the right way. This met our marks.", "The ratio c/a, against AlScN, AlBN, GaScN and ZnMgO films: 0.9% off on 20 values (mark 1.5%); the changes are 33% off; 12 of 12 go the right way. This met our marks.", "The HSE06 gap, against AlScN, AlBN, AlYN and ZnMgO films: 12% off on 13 values (mark 10%); the changes are 39% off; 7 of 8 go the right way. This missed our marks.", "The dopant's share past which rock salt is lower than wurtzite, against where it first appears in films: 33% off on 4 values (mark 25%). This missed our marks. It's 49% against 35 to 40% in AlScN, 37% against 58% in ZnMgO, and 19% against 30% in AlCrN.", "Other dopants weren't checked, nor the effects of vacancies or strain.", "VASP's r²SCAN+rVV10 differs by 1% on 7 energies (of 339 meV per formula unit on average).", "In undoped crystals, on 33 energies (of 350 meV per formula unit on average), the differences from the RPA are 3% for r²SCAN+rVV10, 5% for r²SCAN, 9% for PBEsol, 6% for LDA and 4% for HSE06.", "A doped cell's stress-free phases are searched twice, the second time harder. So a lower form may remain.", "Another quasi-random arrangement of the dopants changed 36 energies between phases by 5% on average, and 27 meV per formula unit at most."], "energy_over_the_wurtzite_phase_meV_per_formula_unit": {"layered hexagonal (held flat)": {"r²SCAN+rVV10": 65.8, "r²SCAN": 77.6, "PBEsol": 41.2, "LDA": 27.1, "HSE06": 79.6, "methods_agree_on_the_sign": "yes"}, "rock salt": {"r²SCAN+rVV10": 119.9, "r²SCAN": 162.7, "PBEsol": 51.3, "LDA": 25.2, "HSE06": 141.9, "methods_agree_on_the_sign": "yes"}, "zinc blende": {"r²SCAN+rVV10": 62.8, "r²SCAN": 62.8, "PBEsol": 56.8, "LDA": 59.4, "HSE06": 65.1, "methods_agree_on_the_sign": "yes"}}, "lowest_of_these": {"r²SCAN+rVV10": "wurtzite", "r²SCAN": "wurtzite", "PBEsol": "wurtzite", "LDA": "wurtzite", "HSE06": "wurtzite"}, "changes": {"from": "AlN, stress-free", "the layered hexagonal (held flat) phase's energy over the wurtzite phase's, in meV per formula unit": {"r²SCAN+rVV10": -151.6, "r²SCAN": -149.8, "PBEsol": -143.5, "LDA": -154.1, "HSE06": -136.3, "methods_agree_on_the_sign": "yes"}, "the rock salt phase's energy over the wurtzite phase's, in meV per formula unit": {"r²SCAN+rVV10": -181.0, "r²SCAN": -179.5, "PBEsol": -157.4, "LDA": -168.8, "HSE06": -148.5, "methods_agree_on_the_sign": "yes"}, "the zinc blende phase's energy over the wurtzite phase's, in meV per formula unit": {"r²SCAN+rVV10": 14.9, "r²SCAN": 14.5, "PBEsol": 12.3, "LDA": 14.3, "HSE06": 12.8, "methods_agree_on_the_sign": "yes"}, "the wurtzite phase's gap, in eV": {"r²SCAN+rVV10": -4.36, "r²SCAN": -4.36, "PBEsol": -3.69, "LDA": -4.02, "HSE06": -4.24, "methods_agree_on_the_sign": "yes"}, "the wurtzite phase's last filled and first empty levels, in eV": {"HSE06": [1.36, -2.88]}}, "phases": {"wurtzite": {"search": "PET-MAD relaxed 51 starts, of which 51 kept this phase, and r²SCAN+rVV10 refined 2.", "r²SCAN+rVV10": {"a_A": 3.179, "c_A": 5.022, "c_over_a": 1.58, "mean_u": 0.3846, "least_and_most_buckling_of_a_column_A": [0.41, 0.72], "volume_per_cation_site_A3": 21.98, "by_element": {"Al": {"coordination": 3.8, "bond_A": 1.89, "bader_charge_e": 2.49}, "V": {"coordination": 3.9, "bond_A": 1.821, "bader_charge_e": 2.0}, "Mg": {"coordination": 3.9, "bond_A": 2.029, "bader_charge_e": 1.7}, "N": {"coordination": 3.7, "bond_A": 1.903, "bader_charge_e": -2.23}}}, "r²SCAN": {"a_A": 3.183, "c_A": 5.033}, "PBEsol": {"a_A": 3.188, "c_A": 5.025}, "LDA": {"a_A": 3.162, "c_A": 4.977}, "gap_eV": {"r²SCAN+rVV10": 0.53, "r²SCAN": 0.54, "PBEsol": 0.42, "LDA": 0.4, "HSE06": 1.39}}, "layered hexagonal (held flat)": {"r²SCAN+rVV10": {"a_A": 3.359, "c_A": 4.178, "c_over_a": 1.244, "mean_u": 0.5, "least_and_most_buckling_of_a_column_A": [0.0, 0.0], "volume_per_cation_site_A3": 20.42, "by_element": {"Al": {"coordination": 4.6, "bond_A": 1.953, "bader_charge_e": 2.52}, "V": {"coordination": 4.3, "bond_A": 1.886, "bader_charge_e": 2.01}, "Mg": {"coordination": 4.8, "bond_A": 2.068, "bader_charge_e": 1.71}, "N": {"coordination": 4.5, "bond_A": 1.964, "bader_charge_e": -2.25}}}, "r²SCAN": {"a_A": 3.364, "c_A": 4.185}, "PBEsol": {"a_A": 3.369, "c_A": 4.18}, "LDA": {"a_A": 3.342, "c_A": 4.137}, "gap_eV": {"r²SCAN+rVV10": 0.46, "r²SCAN": 0.48, "PBEsol": 0.33, "LDA": 0.3, "HSE06": 1.17}, "last_filled_and_first_empty_levels'_shifts_from_the_wurtzite_phase_eV": {"HSE06": [0.05, -0.17]}}, "rock salt": {"search": "PET-MAD relaxed 51 starts, of which 51 kept this phase, and r²SCAN+rVV10 refined 2.", "r²SCAN+rVV10": {"a_A": 4.12, "volume_per_cation_site_A3": 17.49, "by_element": {"Al": {"coordination": 5.8, "bond_A": 2.032, "bader_charge_e": 2.53}, "V": {"coordination": 4.6, "bond_A": 1.918, "bader_charge_e": 2.02}, "Mg": {"coordination": 5.9, "bond_A": 2.122, "bader_charge_e": 1.71}, "N": {"coordination": 5.6, "bond_A": 2.037, "bader_charge_e": -2.26}}}, "r²SCAN": {"a_A": 4.127}, "PBEsol": {"a_A": 4.127}, "LDA": {"a_A": 4.089}, "gap_eV": {"r²SCAN+rVV10": 0.89, "r²SCAN": 0.93, "PBEsol": 0.69, "LDA": 0.61, "HSE06": 1.65}, "last_filled_and_first_empty_levels'_shifts_from_the_wurtzite_phase_eV": {"HSE06": [-0.18, 0.08]}}, "zinc blende": {"search": "PET-MAD relaxed 51 starts, of which 51 kept this phase, and r²SCAN+rVV10 refined 2.", "r²SCAN+rVV10": {"a_A": 4.456, "volume_per_cation_site_A3": 22.11, "by_element": {"Al": {"coordination": 3.8, "bond_A": 1.889, "bader_charge_e": 2.48}, "V": {"coordination": 3.8, "bond_A": 1.813, "bader_charge_e": 1.98}, "Mg": {"coordination": 3.9, "bond_A": 2.051, "bader_charge_e": 1.69}, "N": {"coordination": 3.6, "bond_A": 1.9, "bader_charge_e": -2.22}}}, "r²SCAN": {"a_A": 4.462}, "PBEsol": {"a_A": 4.465}, "LDA": {"a_A": 4.427}, "gap_eV": {"r²SCAN+rVV10": 0.7, "r²SCAN": 0.72, "PBEsol": 0.59, "LDA": 0.56, "HSE06": 1.52}, "last_filled_and_first_empty_levels'_shifts_from_the_wurtzite_phase_eV": {"HSE06": [-0.01, 0.11]}}}, "r²SCAN+rVV10_structure_of_the_wurtzite_phase": {"cell_A": [[9.537, 0.0, 0.0], [0.0, 11.013, 0.0], [0.0, 0.0, 10.045]], "fractional_positions": {"Al": "0.9973 0.0031 0.9912; 0.1629 0.2498 0.9918; 0.9928 0.9988 0.5019; 0.1687 0.2534 0.4998; 0.9955 0.1660 0.7517; 0.1606 0.4196 0.7563; 0.9998 0.6639 0.2500; 0.1705 0.9201 0.2472; 0.9983 0.4903 0.5028; 0.9892 0.6617 0.7499; 0.1617 0.9266 0.7588; 0.3373 0.1651 0.2585; 0.5039 0.4153 0.2544; 0.5013 0.2501 0.4941; 0.3340 0.4981 0.9959; 0.5066 0.7489 0.9895; 0.5028 0.9237 0.2597; 0.5031 0.9175 0.7567; 0.8295 0.2483 0.9901; 0.6629 0.1613 0.2552; 0.6664 0.0002 0.5020; 0.8298 0.2515 0.5020; 0.6702 0.1617 0.7532; 0.8316 0.4158 0.7528; 0.6660 0.5014 0.9945; 0.8259 0.9201 0.2547; 0.6741 0.4921 0.5039; 0.8326 0.7545 0.5006; 0.6717 0.6624 0.7553; 0.8330 0.9176 0.7541", "V": "0.0005 0.1618 0.2463; 0.1625 0.7524 0.4955; 0.3324 0.1663 0.7465; 0.3306 0.6703 0.2478; 0.3332 0.6679 0.7534; 0.6715 0.6660 0.2497", "Mg": "0.1617 0.4163 0.2517; 0.9985 0.5016 0.9996; 0.1609 0.7550 0.9912; 0.3368 0.9990 0.0001; 0.5048 0.2533 0.0006; 0.3375 0.0023 0.4955; 0.5051 0.4172 0.7574; 0.3330 0.4941 0.4984; 0.5057 0.7495 0.4986; 0.6682 0.9999 0.9984; 0.8387 0.4162 0.2487; 0.8381 0.7520 0.9920", "N": "0.9989 0.9991 0.1955; 0.1613 0.2307 0.1856; 0.0006 0.1631 0.4324; 0.1564 0.4108 0.4527; 0.0000 0.0033 0.6866; 0.1660 0.2487 0.6928; 0.9995 0.1705 0.9391; 0.1782 0.4101 0.9421; 0.0008 0.5124 0.1983; 0.1719 0.7508 0.2029; 0.0032 0.6704 0.4484; 0.1501 0.9061 0.4399; 0.9985 0.4977 0.6922; 0.1686 0.7566 0.6798; 0.0032 0.6657 0.9247; 0.1576 0.9279 0.9394; 0.3346 0.0004 0.2103; 0.5001 0.2503 0.2068; 0.3303 0.1797 0.4427; 0.5138 0.4147 0.4414; 0.3325 0.0031 0.7038; 0.4954 0.2359 0.6881; 0.3251 0.1737 0.9194; 0.4992 0.4289 0.9589; 0.3430 0.5163 0.1960; 0.4984 0.7490 0.1965; 0.3191 0.6743 0.4292; 0.5125 0.9185 0.4419; 0.3213 0.5166 0.7037; 0.4942 0.7420 0.7025; 0.3411 0.6630 0.9319; 0.5006 0.9043 0.9374; 0.6658 0.9996 0.2039; 0.8413 0.2305 0.1899; 0.6700 0.1663 0.4450; 0.8347 0.4122 0.4511; 0.6669 0.9970 0.6910; 0.8350 0.2478 0.6896; 0.6738 0.1707 0.9334; 0.8213 0.4105 0.9414; 0.6595 0.5145 0.1930; 0.8301 0.7506 0.2080; 0.6814 0.6572 0.4285; 0.8341 0.9172 0.4431; 0.6780 0.5059 0.6882; 0.8289 0.7520 0.6865; 0.6614 0.6620 0.9405; 0.8441 0.9241 0.9349"}}, "run_times": ["one phase's search with PET-MAD, and its r²SCAN+rVV10 relaxations in our DFT code, 6 runs (96 atoms): 107 to 273 s each on 8 vCPUs (AMD EPYC, Intel Xeon).", "one route's r²SCAN+rVV10 relaxations and elastic bands in our DFT code, with starts and steps from PET-MAD (96 atoms): 1,453 s on 8 vCPUs (Intel Xeon).", "r²SCAN+rVV10 single points in our DFT code, with a search for lower electronic states and Bader charges (96 atoms): 988 s on 8 vCPUs (AMD EPYC).", "the phases, bands and saddle relaxed again in r²SCAN, in our DFT code, with steps from PET-MAD (96 atoms): 2,182 s on 8 vCPUs (Intel Xeon).", "r²SCAN single points in our DFT code, with a search for lower electronic states (96 atoms): 937 s on 8 vCPUs (Intel Xeon).", "the phases, bands and saddle relaxed again in PBEsol, in our DFT code, with steps from PET-MAD (96 atoms): 381 s on 8 vCPUs (AMD EPYC).", "PBEsol single points in our DFT code, with a search for lower electronic states (96 atoms): 679 s on 8 vCPUs (AMD EPYC).", "the phases, bands and saddle relaxed again in LDA, in our DFT code, with steps from PET-MAD (96 atoms): 550 s on 8 vCPUs (Intel Xeon).", "LDA single points in our DFT code, with a search for lower electronic states (96 atoms): 599 s on 8 vCPUs (AMD EPYC).", "HSE06 single points in our DFT code, with a search for lower electronic states (96 atoms): 141 s on one H100."]}